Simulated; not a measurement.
{"film": "amorphous Ga–Zn oxide (Ga:Zn = 5:1)", "defect": "one H in an oxygen vacancy", "method": "Plane-wave PAW DFT in VASP 6.6.1, with the potentials In_d, Ga_d_GW, Zn, O and H, at 450 eV, in a periodic amorphous cell of about 72 metal atoms, made self-consistent at the one k-point (¼, ¼, ¼). Each run begins with a rough one in PBEsol, which in a charged cell gives a BRMIX warning, as it starts from neutral atoms. Every run is a single point at a structure that r²SCAN relaxed in our DFT code, in a cell that a learned potential had quenched. A defect's structure is a minimum from a search about one site. It needn't be the lowest there, nor its charge the stable one. The cell has one defect for about 100 O, and a uniform background cancels any charge. Its O are matched to the perfect film's by the least movement, which also names any vacant site, and a distance from the defect is from the nearest of that site and its H. r²SCAN and LAK are meta-GGAs, and HSE06 is a screened hybrid. A hyperfine coupling, as ESR or ENDOR sees it, is between the cell's one unpaired electron and a nucleus, with the atoms at rest, scalar relativity and no spin–orbit coupling. It has an isotropic (Fermi contact) part and a dipolar one, and its principal values include both. The core's polarisation is included for O, and left out for the metals. The nuclear g-factors are 5.586 for ¹H, −0.758 for ¹⁷O, 1.231 for ¹¹⁵In, 1.344 for ⁶⁹Ga and 0.350 for ⁶⁷Zn, from PySCF's table. An atom's spin is that within its own sphere, so the atoms' spins add up to less than one, and H's small sphere holds only about 37% of a neutral H atom's. The spread is the share of the atoms over which the spin lies, by the participation ratio of their spins' sizes. The pattern's standard deviation is that in field of all the ESR lines together, resolved splittings included, from the couplings of all the cell's In, Ga and H, taken as those isotopes, over all directions, at a g of 2 and in a much greater field. It isn't one line's width, and where one nucleus gives most of it, ESR may see separate lines. In, Ga and Zn count as bonded to O within 2.65, 2.35 and 2.5 Å, and to H within 2.45, 2.2 and 2.25, and H to O within 1.3.", "film's_making": "The film is modelled by 8 cubic, periodic and stoichiometric cells of 174 atoms, with no surface and no hydrogen of their own. A learned potential cooled each from a melt, at 10 K/ps from 1,900 to 700 K, at no pressure. r²SCAN relaxed the cells to zero pressure, though a cube keeps a shear stress of about 1 GPa, and aged them: it put a vacancy (neutral, and +2) or a proton at each O, or a hydride beside each metal atom, relaxed, undid that and relaxed again, and kept any form that was over 0.04 eV lower with no O–O or metal–metal bond. A wider search can still find lower ones. A sputtered or ALD film isn't made so, and its structure may differ.", "known_errors": "Such a form is almost never the stable one, and many sites have none. Of about 2,100, 99% lay over the mean of the two neighbouring charges in HSE06, and a neutral H atom by 1.7 to 3.2 eV. In eight small radicals in r²SCAN, each element's largest principal values were on average within 3% of those of PySCF with all electrons. In another, whose spin lies in a p orbital of O, r²SCAN's isotropic part there was 50% too large, and HSE06's 4%. At a Zn with spin in its d shell, the core's term that is left out can exceed the isotropic coupling. In six defects' cells in r²SCAN, four k-points moved the largest isotropic coupling by at most 3%, though in three the gap closed, so a larger cell, which wasn't tried, might not hold the electron so. LAK's and HSE06's values are at r²SCAN's structure, and would differ at their own. No second code has repeated a film.", "lab_check": "Against the largest principal values at ten nuclei, of interstitial Zn in ZnSe, H in CaF₂, muonium in MgO and the radicals ZnH, GaO and InO, HSE06's median miss was 5%, with eight within 30%, which passes our bars of 15% and three quarters. r²SCAN's was 5%, and LAK's 6%. But the only Ga and In among them, in GaO and InO, were 46 and 68% too small in HSE06, 30 and 44% in r²SCAN, and 10 and 12% in LAK. We found no measured coupling of a vacancy, or in a film.", "series": "Hyperfine couplings: single H atoms in oxygen vacancies in amorphous Ga–Zn oxide (Ga:Zn = 5:1)", "cell": {"name": "cell 1, site 136", "atoms_with_no_defect": "Ga60 Zn12 O102", "side_Å": 12.77, "film's_density_g/cm³": 5.2}, "charge": "0", "hydrogen_is": "H on metal", "metals_about_the_vacant_site_in_the_perfect_film": "Ga3", "atoms_within_4_Å_of_the_defect_or_described_below,_by_their_numbers_in_this_cell,_xyz_in_Å": "the vacant site: 0.43 0.09 -0.03; H 173: 0.00 0.00 0.00; Ga 34: -0.76 1.39 0.14; Ga 20: -0.15 -1.72 0.77; Ga 8: 2.25 0.39 -0.83; O 126: -1.96 -1.67 -0.14; O 133: 0.62 -2.47 -0.78; O 134: 0.10 2.16 1.65; O 155: 1.55 -1.71 1.65; O 161: -1.31 -0.48 2.33; O 97: -2.55 1.15 0.56; O 93: 0.56 0.48 -2.89; O 127: 3.10 0.88 0.87; O 78: -0.97 2.71 -1.05; Ga 22: -2.95 -0.59 1.12; Ga 9: 2.08 2.01 1.96; Zn 68: -1.01 -2.44 -1.84; Ga 12: -0.42 1.02 3.15; O 104: -2.20 0.47 -2.48; O 120: 2.52 1.92 -1.95; O 106: 1.44 0.71 3.24; O 89: 3.54 -0.67 -1.57; O 101: -0.98 -3.15 1.68; Ga 18: -0.89 -0.12 -3.70; Ga 25: 1.94 -1.07 3.41; Ga 10: 4.58 0.08 1.60", "about_this_form": ["In r²SCAN this form's highest filled level lies over the conduction edge or within 0.3 eV of it, so in a larger cell the band may take its electrons."], "electrons": "one more than O²⁻, OH⁻, H⁻ and H₂ need", "spin's_spread": {"r²SCAN": 0.023, "LAK": 0.021, "HSE06": 0.019}, "atom_with_the_most_spin_in_its_sphere": {"r²SCAN": "Ga 8", "LAK": "Ga 8", "HSE06": "Ga 8"}, "nuclei,_which_are_any_H_and_the_atoms_with_the_most_spin_or_contact_density": [{"nucleus": "¹H of atom 173", "neighbours_(and_how_many_O_each_metal_has)": "Ga at 1.59 Å (3 O), Ga at 1.90 Å (5 O); nearest O at 2.58 and 2.66 Å", "spin_in_s,_p_and_d": {"r²SCAN": "0.010 0.003 0.000", "LAK": "0.009 0.003 0.000", "HSE06": "0.008 0.003 0.000"}, "isotropic_coupling_MHz": {"r²SCAN": 42.8, "LAK": 39.4, "HSE06": 34.2}, "principal_values_MHz": {"r²SCAN": [33.8, 35.9, 58.6], "LAK": [29.7, 31.7, 56.6], "HSE06": [24.1, 26.3, 52.3]}}, {"nucleus": "⁶⁹Ga of atom 8", "neighbours": "O at 1.82, 1.91 and 1.96 Å; nearest metal Ga at 3.10 Å", "from_the_defect_Å": 2.02, "in_the_perfect_film": "O at 1.81, 1.86, 1.88 and 1.94 Å; nearest metal Ga at 3.14 Å", "moved_from_there_Å": 0.16, "spin_in_s,_p_and_d": {"r²SCAN": "0.217 0.111 -0.005", "LAK": "0.233 0.116 -0.008", "HSE06": "0.239 0.117 -0.001"}, "isotropic_coupling_MHz": {"r²SCAN": 4352, "LAK": 4760, "HSE06": 4748}, "principal_values_MHz": {"r²SCAN": [4288, 4290, 4479], "LAK": [4687, 4689, 4906], "HSE06": [4677, 4678, 4888]}}, {"nucleus": "¹⁷O of atom 120", "neighbours_(and_how_many_O_each_metal_has)": "Ga at 1.84 Å (4 O), Ga at 1.91 Å (3 O), Ga at 2.00 Å (5 O)", "from_the_defect_Å": 3.38, "in_the_perfect_film": "Ga at 1.84 Å (4 O), Ga at 1.88 Å (4 O), Ga at 2.03 Å (5 O)", "moved_from_there_Å": 0.23, "spin_in_s,_p_and_d": {"r²SCAN": "0.008 0.042 0.000", "LAK": "0.007 0.045 0.000", "HSE06": "0.009 0.045 0.000"}, "isotropic_coupling_MHz": {"r²SCAN": -72.5, "LAK": -71.0, "HSE06": -76.8}, "principal_values_MHz": {"r²SCAN": [-63.7, -64.0, -89.8], "LAK": [-61.9, -62.6, -88.5], "HSE06": [-67.0, -67.2, -96.2]}}, {"nucleus": "¹⁷O of atom 127", "neighbours_(and_how_many_O_each_metal_has)": "Ga at 1.84 Å (4 O), Ga at 1.87 Å (5 O), Ga at 1.96 Å (3 O)", "from_the_defect_Å": 2.93, "in_the_perfect_film": "Ga at 1.84 Å (4 O), Ga at 1.88 Å (5 O), Ga at 1.94 Å (4 O)", "moved_from_there_Å": 0.07, "spin_in_s,_p_and_d": {"r²SCAN": "0.014 0.032 0.000", "LAK": "0.013 0.037 0.000", "HSE06": "0.015 0.034 0.000"}, "isotropic_coupling_MHz": {"r²SCAN": -131, "LAK": -128, "HSE06": -140}, "principal_values_MHz": {"r²SCAN": [-124, -125, -144], "LAK": [-121, -122, -142], "HSE06": [-132, -133, -155]}}, {"nucleus": "⁶⁹Ga of atom 34", "neighbours": "O at 1.79, 1.86 and 1.90 Å; H at 1.59 Å; nearest metal Ga at 3.05 Å", "from_the_defect_Å": 1.59, "in_the_perfect_film": "O at 1.78, 1.83, 1.84 and 1.90 Å; nearest metal Ga at 3.04 Å", "moved_from_there_Å": 0.11, "spin_in_s,_p_and_d": {"r²SCAN": "0.005 0.009 0.006", "LAK": "0.005 0.008 0.006", "HSE06": "0.006 0.010 0.006"}, "isotropic_coupling_MHz": {"r²SCAN": 110, "LAK": 108, "HSE06": 119}, "principal_values_MHz": {"r²SCAN": [101, 103, 127], "LAK": [98, 99, 125], "HSE06": [109, 111, 136]}}, {"nucleus": "⁶⁹Ga of atom 10", "neighbours": "O at 1.82, 1.84, 1.86 and 1.97 Å; nearest metal Ga at 3.08 Å", "from_the_defect_Å": 4.47, "in_the_perfect_film": "O at 1.82, 1.84, 1.85 and 1.97 Å; nearest metal Ga at 3.10 Å", "moved_from_there_Å": 0.05, "spin_in_s,_p_and_d": {"r²SCAN": "0.011 0.004 0.000", "LAK": "0.010 0.004 0.000", "HSE06": "0.010 0.005 0.000"}, "isotropic_coupling_MHz": {"r²SCAN": 228, "LAK": 196, "HSE06": 193}, "principal_values_MHz": {"r²SCAN": [225, 226, 234], "LAK": [193, 193, 203], "HSE06": [190, 190, 200]}}, {"nucleus": "⁶⁹Ga of atom 20", "neighbours": "O at 1.88, 1.89, 1.92, 2.02 and 2.30 Å; H at 1.90 Å; nearest metal Zn at 2.84 Å", "from_the_defect_Å": 1.9, "in_the_perfect_film": "O at 1.88, 1.92, 1.93, 1.93 and 2.11 Å; nearest metal Zn at 2.81 Å", "moved_from_there_Å": 0.18, "spin_in_s,_p_and_d": {"r²SCAN": "0.005 0.006 0.001", "LAK": "0.005 0.006 0.001", "HSE06": "0.006 0.007 0.002"}, "isotropic_coupling_MHz": {"r²SCAN": 97, "LAK": 96, "HSE06": 108}, "principal_values_MHz": {"r²SCAN": [92, 92, 106], "LAK": [90, 91, 106], "HSE06": [103, 104, 118]}}], "ESR_pattern's_standard_deviation_mT": {"whole": {"r²SCAN": 174.4, "LAK": 190.5, "HSE06": 190.0}, "without_the_nucleus_that_adds_most": {"r²SCAN": 12.9, "LAK": 11.1, "HSE06": 11.1}}, "run_times": ["r²SCAN single point with spin, and hyperfine couplings, in VASP (174 atoms): 2,071 s on 16 vCPUs (AMD EPYC).", "LAK single point with spin, and hyperfine couplings, in VASP (174 atoms): 1,572 s on 16 vCPUs (Intel Xeon).", "HSE06 single point with spin, and hyperfine couplings, in VASP (174 atoms): 2,656 s on 32 vCPUs (Intel Xeon)."]}